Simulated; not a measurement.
{"formula": "Rb2NaRuF6", "space_group": "Fm-3m", "property": "Bader charges", "method": {"name": "r²SCAN, with Bader's analysis of the density", "program": "our DFT code", "known_error": "In our tests on over 100 crystals, our DFT code's and VASP's mean charges of an element differed by 0.01 e in the median, and by about 0.3 e at most, in perchlorates, where our DFT code's match a calculation with all the electrons."}, "notes": ["A Bader charge is not an oxidation state: in a salt it's usually smaller, and in an alloy it also counts how the atoms share the space.", "Our own script averages the atoms' charges, and gives any maximum of the density on a bond between two like atoms of a non-metal or metalloid to those atoms.", "The remaining notes are on the crystal's structure and ground state.", "r²SCAN can choose the wrong magnetic order, or give one to a crystal that really has none."], "caution": "The crystal's structure or ground state is in some doubt; see the notes after the results.", "values": {"mean_charges_e": {"Rb": 0.91, "Na": 0.91, "Ru": 1.77, "F": -0.75}, "mean_basin_volumes_Å3": {"Rb": 23.7, "Na": 7.6, "Ru": 11.9, "F": 14.4}}, "structure": {"cell": {"a": 8.502}, "sites": [["Rb", "8c", 0.25, 0.25, 0.25], ["Na", "4a", 0, 0, 0], ["Ru", "4b", 0.5, 0.5, 0.5], ["F", "24e", 0.2642, 0, 0]], "relaxed_in": "r²SCAN", "starting_structure": "a calculated one from the Materials Project"}, "ground_state": {"method": "r²SCAN", "program": "our DFT code", "energy_above_hull_meV_per_atom": 0, "magnetic_order": "antiferromagnetic", "kind_of_order_is_decided_in_this_method": false}, "notes_on_the_results": {"notes": ["The remaining notes are on the crystal's structure and ground state.", "The magnetic order is undecided, since the lowest states are too close to rank with confidence.", "A distortion to a lower symmetry strains the crystal by up to 1.1% and shifts atoms by up to 0.02 Å, which is averaged out in the structure that is given.", "Without a U, the gap in r²SCAN of a compound with moments on an open d shell can be several times too narrow.", "The ground state leaves out spin–orbit coupling, which is strong on Ru, and can change or remove the moments, and with them the order and any gap."]}, "run_times": {"this_property": ["Our DFT code, r²SCAN single point with Bader charges (20 atoms, 144 k-points, spin-polarised): 32 s on 16 vCPUs (Intel Xeon)."]}}